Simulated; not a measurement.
{"material": "A free film of polar orthorhombic (Pca2₁) HfO2 with (100) faces, 6 layers of cations thick, at its crystal's own lattice, with 2 × (O replaced by NH) on each face of the cell", "series": ["A free film of polar orthorhombic (Pca2₁) HfO2 with (100) faces, 6 layers of cations thick, at its crystal's own lattice, with both faces ended alike. What changes is the ending.", "A free film of HfO2 with faces that come from the fluorite cube's {100}, 6 layers of cations thick, at its crystal's own lattice, with 2 × (O replaced by NH) on each face of the cell. What changes is the phase and its face.", "A free film of polar orthorhombic (Pca2₁) HfO2 with (100) faces, 6 layers of cations thick, at its crystal's own lattice, with n × (O replaced by NH) on each face of the cell. What changes is the number n.", "A free film of a compound in the phase polar orthorhombic (Pca2₁) with (100) faces, 6 layers of cations thick, at its crystal's own lattice, with 2 × (O replaced by NH) on each face of the cell. What changes is the compound."], "method": "Plane-wave PAW DFT in VASP 6.6.1, with static nuclei and a 600 eV cutoff, on a neutral periodic film of Hf12O20N4H4 with 14 Å of vacuum and a dipole correction. It was cut from the crystal's r²SCAN+rVV10 structure (indexed on a cell of 5.225, 5.015 and 5.038 Å at 90.0°, 90.0° and 90.0°), with a face of 5.015 × 5.038 Å at 90.0°. Energies are on a 2×2 k-mesh that is shifted off Γ. Levels are on a 2×2 one with Γ, which can miss a band's edge, and so are HSE06's energies, as differences from r²SCAN+rVV10's. One-shot HSE06 is HSE06's energy and levels on r²SCAN+rVV10's orbitals, without self-consistency. There is no vibrational energy, substrate or electrode. The learned potential PET-MAD, with an electrostatic term of ours, relaxed 580 arrangements of a face on 1 cut of the crystal, with the inside held, and then 44 whole films. With its steps, r²SCAN+rVV10 relaxed 3 structures, and this is the lowest that keeps the phase. The others ended +0.03 and +0.17 eV from it. No larger cell was searched, and no other phase unless the film fell into it. Every atom was free, with no symmetry. The other functionals' values are single points on that structure and on its crystal's. By our own marks, a film keeps its phase if at most a twentieth of its middle layers' bonds break, as few are new, and as vectors they lie within 0.35 Å of the crystal's on average. A bond that moves by over 1.2 Å counts as broken.", "known_errors": ["We have no measured energy for this sort of ending.", "The crystals' ionisation energies in HSE06, one-shot or self-consistent, against 9 from photoemission on oxides and GaN: 7% off on average (our mark is 10%), and 3 are too large in size; the changes between them are 71% off (mark 50%), and 24 of 27 go the right way. This missed our marks.", "A search with twice the effort, from another seed, found a lower form, by over 0.02 J/m², in 3 of 34 films with an ending or moved ions that keep their phase. The largest gain was 0.09 J/m², or 8% of their mean surface energy.", "The records give the forms so found, but a film with no such start may have missed as much.", "With hydrogen on the faces, the levels depend on which of several nearly tied arrangements is lowest. In 33 of our first 94 watered films with several forms, those within 0.1 eV of each other differed by over 0.5 eV in the vacuum's step, and by up to 1.9 eV, or 30% of an ionisation energy.", "In PBEsol, Quantum ESPRESSO's energies for each area differ from VASP's by 1.1% on average, in 82 of our bare films.", "On average over the 348 of our bare HfO2 films that had both, one-shot HSE06 differs from self-consistent HSE06 by 0.3% in the energy for each area, +0.05 eV (+0.6%) in the ionisation energy and +0.13 eV (+2.5%) in the gap.", "Another code, our DFT code, with its own PAW files, puts the polar, antipolar and tetragonal crystals' r²SCAN+rVV10 energies over the monoclinic's within 2.1 meV per cation of VASP's, and within 3.5%."], "doubts": ["Some of these results are doubtful; see the notes after them."], "thickness_at_the_crystal's_density_nm": 1.57, "r²SCAN+rVV10_phase": "Of the 42 bonds that its middle has as cut, it has broken 0, and it has made 0 new. As vectors they lie 0.05 Å from the crystal's. The coordination there is 6.7. So it keeps its phase.", "energies": {"about": "The film's energy over that of its crystal and the gases, for the area of its two faces, so it's their mean. The cell takes up 4 NH3 and gives off 4 H2O, as free molecules at 0 K.", "surface_energy_J_per_m2": {"r²SCAN+rVV10": 3.339, "r²SCAN": 3.11, "PBEsol": 2.841, "LDA": 3.084, "one-shot HSE06": 2.809, "HSE06": 2.8, "spread_as_percent_of_the_main_value": 16}, "the_compound's_usual_phase": "monoclinic (P2₁/c)", "the_film's_energy_over_that_phase's_crystal_and_the_gases_meV_per_cation": {"r²SCAN+rVV10": 922.3, "r²SCAN": 879.1, "PBEsol": 806.8, "LDA": 859.0, "one-shot HSE06": 810.2, "HSE06": 808.2}, "its_own_crystal's_part_of_that_meV_per_cation": {"r²SCAN+rVV10": 44.8, "r²SCAN": 61.7, "PBEsol": 60.0, "LDA": 48.6, "one-shot HSE06": 71.9, "HSE06": 72.4}, "coverage": "7.92 × (O replaced by NH) per nm²", "energy_of_the_change_from_the_bare_film_eV": {"for": "each (O replaced by NH)", "r²SCAN+rVV10": 1.066, "r²SCAN": 1.111, "PBEsol": 0.953, "LDA": 0.924, "one-shot HSE06": 1.008, "HSE06": 1.005, "methods_agree_on_the_sign": "yes"}}, "r²SCAN+rVV10_stress": {"about": "The film's stress beyond its crystal's, as the mean of its two faces. It's positive where a face would shrink, and x is along the cell's first axis.", "surface_stress_N_per_m": {"xx": -2.18, "yy": -2.4, "xy": -3.94}}, "r²SCAN+rVV10_polarisation": {"cations'_mean_shift_against_the_anions_along_x_y_and_the_normal_A": {"in_the_crystal": [0.0, -0.287, 0.0], "in_the_film's_middle": [-0.005, -0.277, 0.0]}, "about_that_shift": "The film's is the crystal's, plus the mean change in each middle cation's offset from the centre of the 8 anions that are its nearest in the unstrained crystal.", "that_shift_in_the_middle_along_the_crystal's_as_percent_of_it": 96}, "levels_eV": {"the_top's_vacuum_over_the_bottom's": {"r²SCAN+rVV10": 0.0, "r²SCAN": 0.0, "PBEsol": 0.0, "LDA": 0.0, "HSE06": 0.0}, "about_the_edges": "Against the vacuum beside each face. The film's own edges are its last filled and first empty levels, wherever in the film they lie. The crystal's edges are those of the bulk, placed by the mean potential at the middle layers' cations, so they leave out surface states and confinement.", "the_film's_own_edges": {"r²SCAN+rVV10": {"top": {"ionisation_energy": 5.43, "electron_affinity": 1.98}, "bottom": {"ionisation_energy": 5.44, "electron_affinity": 1.98}, "gap": 3.45}, "one-shot HSE06": {"top": {"ionisation_energy": 6.01, "electron_affinity": 1.58}, "bottom": {"ionisation_energy": 6.02, "electron_affinity": 1.58}, "gap": 4.44}, "HSE06": {"top": {"ionisation_energy": 5.94, "electron_affinity": 1.6}, "bottom": {"ionisation_energy": 5.95, "electron_affinity": 1.6}, "gap": 4.34}}, "the_crystal's_edges": {"r²SCAN+rVV10": {"top": {"ionisation_energy": 5.91, "electron_affinity": 0.92}, "bottom": {"ionisation_energy": 5.91, "electron_affinity": 0.92}, "gap": 4.99}, "one-shot HSE06": {"top": {"ionisation_energy": 6.66, "electron_affinity": 0.42}, "bottom": {"ionisation_energy": 6.67, "electron_affinity": 0.42}, "gap": 6.24}, "HSE06": {"top": {"ionisation_energy": 6.56, "electron_affinity": 0.41}, "bottom": {"ionisation_energy": 6.56, "electron_affinity": 0.41}, "gap": 6.15}}, "change_in_the_crystal's_ionisation_energy_from_the_bare_film_as_the_faces'_mean": {"r²SCAN+rVV10": -2.13, "one-shot HSE06": -2.14, "HSE06": -2.23, "methods_agree_on_the_sign": "yes"}}, "r²SCAN+rVV10_structure": {"about": "Coordinations are Hoppe's effective ones, with their weighted bond lengths. An anion's charge is Bader's, with its hydrogens'. A face's anions are those down to 1.2 Å under its outer layer of cations.", "space_group_within_0.05_A": "Pc", "its_cut_leaves_two_like_faces": true, "the_crystal": {"coordination": 6.8, "bond_A": 2.131, "bader_charge_e": 2.66, "anions": ["4 O on 3 cations at 2.10 Å, -1.32 e", "4 O on 4 cations at 2.17 Å, -1.34 e"]}, "layers_of_cations_from_the_top": {"coordination": [5.0, 6.6, 6.7, 6.7, 6.6, 5.0], "bond_A": [2.068, 2.131, 2.127, 2.127, 2.131, 2.068], "bader_charge_e": [2.5, 2.63, 2.66, 2.66, 2.63, 2.5]}, "spacings_between_them_A": [2.532, 2.621, 2.621, 2.62, 2.532], "their_changes_from_the_crystal's_percent": [-3.1, 0.3, 0.3, 0.3, -3.1], "each_face's_anions_and_any_foreign_ones_inside": {"top": ["1 N on 4 cations at 2.16 Å, -1.68 e", "1 NH2 on 2 cations at 2.31 Å, -0.66 e", "1 O on 2 cations at 2.02 Å, -1.30 e", "1 O on 3 cations at 2.07 Å, -1.31 e"], "bottom": ["1 N on 4 cations at 2.16 Å, -1.68 e", "1 NH2 on 2 cations at 2.31 Å, -0.66 e", "1 O on 2 cations at 2.02 Å, -1.30 e", "1 O on 3 cations at 2.07 Å, -1.31 e"]}, "cell_A": [[5.015, 0.0, 0.0], [0.0, 5.038, 0.0], [0.0, 0.0, 31.0]], "fractional_positions": {"H": "0.9133 0.4495 0.7739; 0.1362 0.6737 0.7628; 0.1362 0.1738 0.2372; 0.9134 0.9497 0.2261", "N": "0.0134 0.5356 0.7488; 0.4628 0.5001 0.6770; 0.4627 0.0001 0.3230; 0.0134 0.0356 0.2512", "O": "0.4814 0.9767 0.7466; 0.9347 0.0906 0.6892; 0.4707 0.0001 0.6624; 0.9406 0.6044 0.6520; 0.0687 0.1081 0.6050; 0.5392 0.5001 0.5877; 0.5368 0.9997 0.5804; 0.0651 0.6049 0.5656; 0.9295 0.1060 0.5195; 0.4587 0.4977 0.5037; 0.4587 0.9977 0.4964; 0.9295 0.6060 0.4805; 0.0651 0.1049 0.4344; 0.5367 0.4997 0.4196; 0.5391 0.0001 0.4123; 0.0686 0.6081 0.3950; 0.9404 0.1044 0.3480; 0.4706 0.5001 0.3376; 0.9345 0.5906 0.3108; 0.4811 0.4765 0.2534", "Hf": "0.2687 0.2304 0.7121; 0.7162 0.7616 0.7049; 0.7315 0.2620 0.6321; 0.2683 0.7440 0.6215; 0.2639 0.2459 0.5479; 0.7306 0.7493 0.5367; 0.7305 0.2493 0.4634; 0.2639 0.7459 0.4521; 0.2682 0.2440 0.3785; 0.7314 0.7619 0.3679; 0.7161 0.2616 0.2951; 0.2685 0.7304 0.2880"}}, "notes_on_the_results": {"doubts": ["The bare film that its change counts from is only metastable, 0.06 J/m² over one that has left the phase, in r²SCAN+rVV10."]}, "run_times": ["a crystal's r²SCAN+rVV10 relaxation in VASP, with steps from PET-MAD (12 atoms): 430 s on 8 vCPUs (AMD EPYC).", "a search of the faces with the learned potential PET-MAD, 5 runs (36 to 40 atoms): 100 to 260 s each on 16 vCPUs (AMD EPYC, Intel Xeon).", "a film's r²SCAN+rVV10 relaxation in VASP, with steps from PET-MAD, 5 runs (36 to 40 atoms): 515 to 788 s each on 16 vCPUs (AMD EPYC, Intel Xeon).", "relaxations with the learned potential PET-MAD, 3 runs (36 to 40 atoms): 24 to 57 s each on 8 vCPUs (AMD EPYC, Intel Xeon).", "a film's single points in VASP, in r²SCAN+rVV10, r²SCAN, PBEsol and the LDA, with Bader's charges by critic2, 2 runs (36 to 40 atoms): 396 to 436 s each on 16 vCPUs (AMD EPYC).", "a film's one-shot HSE06 single point in VASP, after one in r²SCAN+rVV10, 2 runs (36 to 40 atoms): 316 to 398 s each on 16 vCPUs (AMD EPYC).", "a film's HSE06 single point in VASP, after one in r²SCAN+rVV10, 2 runs (36 to 40 atoms): 1,683 to 1,692 s each on 32 vCPUs (AMD EPYC).", "a crystal's single points in VASP, in r²SCAN+rVV10, r²SCAN, PBEsol and the LDA, with Bader's charges by critic2, 2 runs (12 atoms): 174 to 257 s each on 8 vCPUs (AMD EPYC).", "a crystal's one-shot HSE06 single point in VASP, after one in r²SCAN+rVV10, 3 runs (12 atoms): 95 to 135 s each on 8 vCPUs (AMD EPYC).", "a crystal's HSE06 single point in VASP, after one in r²SCAN+rVV10 (12 atoms): 544 s on 16 vCPUs (AMD EPYC).", "a crystal's HSE06 single point in VASP, after one in r²SCAN+rVV10, 2 runs (12 atoms): 583 to 599 s each on 32 vCPUs (AMD EPYC).", "a crystal's r²SCAN+rVV10 relaxation in VASP, with steps from PET-MAD (12 atoms): 473 s on 16 vCPUs (AMD EPYC).", "a crystal's single points in VASP, in r²SCAN+rVV10, r²SCAN, PBEsol and the LDA, with Bader's charges by critic2 (12 atoms): 176 s on 16 vCPUs (AMD EPYC).", "a molecule's r²SCAN+rVV10 relaxation in VASP, and its single points in the other functionals, 2 runs (3 to 4 atoms): 344 to 457 s each on 16 vCPUs (AMD EPYC, Intel Xeon)."]}